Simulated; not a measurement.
{"formula": "Y2Fe17", "space_group": "P6_3/mmc", "property": "orbital make-up of the electronic states", "method": {"name": "r²SCAN, with Löwdin's projections of the states", "program": "our DFT code", "known_error": "In our tests on 61 crystals, our DFT code and VASP agreed within 0.05 eV on a centre and 1 point on a share nine times in ten, but another choice of orbitals often changes a share by 10 to 60% of itself, and typically moves a centre by 0.1 eV, or by 0.3 for an early metal's d and 0.7 for a metal's p."}, "notes": ["Our DFT code projects the states on free atoms' orbitals, made orthogonal by Löwdin's method, and our own script averages over energy, so counts and shares are approximate.", "A shell's centre is the mean energy of the middle 80% of its filled states, over all its element's atoms, and its marks are the means around their 10% and 90% points. Its count includes its share of the bonds, so a formally empty shell has one too.", "Energies are from the Fermi level, and states are counted down to −12 eV, or −17 for Y 4d. A shell may have gaps between its marks, so its centre is a mean and needn't be a level. Weight in a distant band can pull a mark far out, and the centre too.", "Densities of states are of both spins, and are converged to about 5%, except beside narrow peaks and in dips. Those at the Fermi level are averaged over about 0.1 eV, so beside a steep edge they take in its tail.", "The rest of the states lies in shells that aren't named, such as most elements' outer s, or in no orbital, as between the atoms. Most metals' empty p shells aren't projected on, so their neighbours' counts and shares take in part of that weight.", "The d shell of Y is wide enough to take in part of the neighbours' states, so its weight in the filled states and at the Fermi level can be too high.", "The remaining notes are on the crystal's structure and ground state.", "r²SCAN puts the magnetic metals Cr, Fe and Co too low in energy beside many of their compounds, so one that has been made can seem unstable, most of all where that element is among its competing phases.", "r²SCAN can give a metal moments that are too large, or that the real one lacks, and can choose the wrong order."], "values": {"filled_shells": {"Y 4d": {"electrons_per_atom": 2.4, "centre_eV": -2.14, "lower_mark_eV": -4.6, "upper_mark_eV": -0.4}, "Fe 3d": {"electrons_per_atom": 6.8, "centre_eV": -2.39, "lower_mark_eV": -4.3, "upper_mark_eV": -0.7}}, "states_at_the_fermi_level_per_eV_per_atom": 0.54, "mean_states_per_eV_per_atom_in_ranges_from_the_fermi_level": {"−1.5 to 0 eV": 1.42, "−0.3 to 0 eV": 0.78, "0 to 0.3 eV": 0.35, "0 to 1.5 eV": 0.67}, "shares_at_the_fermi_level_percent": {"Fe 3d": 72, "Y 4d": 9, "the rest": 18}, "states_at_the_fermi_level_per_eV_per_atom_of_its_element": {"Y 4d": 0.47, "Fe 3d": 0.43}}, "structure": {"cell": {"a": 8.553, "c": 8.255}, "sites": [["Y", "2b", 0, 0, 0.25], ["Y", "2c", "1/3", "2/3", 0.25], ["Fe", "4f", "1/3", "2/3", 0.6063], ["Fe", "6g", 0.5, 0, 0], ["Fe", "12j", 0.3736, 0.0445, 0.25], ["Fe", "12k", 0.1662, 0.3324, 0.0189]], "relaxed_in": "r²SCAN", "starting_structure": "a calculated one from the Materials Project"}, "ground_state": {"method": "r²SCAN", "program": "our DFT code", "energy_above_hull_meV_per_atom": 12, "magnetic_order": "ferromagnetic"}, "notes_on_the_results": {"notes": ["Within 1.5 eV of the Fermi level the density of states, per eV and atom and averaged over about 0.1 eV, is highest (1.96) at −1.35 eV. Within 1.5 eV of the Fermi level it is lowest (0.33) at +0.15 eV."]}, "run_times": {"this_property": ["Our DFT code, r²SCAN single point with density of states (38 atoms, 5×5×5 k-mesh, 648-point k-mesh for the density of states, spin-polarised): 7.4 min on 16 vCPUs (Intel Xeon)."]}}